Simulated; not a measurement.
{"material": "amorphous SiO₂/largely crystalline HfO₂ with an oxide layer of 50% Ta and 50% W, at 3.6×10¹⁴ cations/cm²", "family": "thinner and thicker dipole layers between amorphous silica and largely crystalline hafnia", "design": {"dopant": "W", "codopant": "Ta", "share": 50, "cations": 4}, "added_cations_1e14_per_cm2": {"Ta": 1.81, "W": 1.81}, "method": "Learned potentials made this structure. NEP89 quenched the two films, and PET-MAD relaxed them, and then, with every mass set to 25 u, melted the middle of the stack at 5000 K, held it at 3200 K for 4.5 ps, cooled it to 1400 K in 9 ps and then to 100 K, and relaxed it. r²SCAN at 500 eV (PAW, Γ point, dipole correction) then relaxed it for up to 12 steps, towards 0.12 eV/Å. Atoms tagged 0 stayed where the potentials put them, and those tagged 2 moved as one body. The undoped stacks' and crystalline oxides' values were calculated beforehand in the DFT code, with the same PAW files. A threshold shift is the vacuum step of a blank, which is the same stack with a layer of HfO₂, less this stack's. The blank's layer has as many cations as this one. What HSE06 adds to the blank is taken from a blank with eight. No cell was tested for whether bonds still join the silica to the hafnia.", "check_against_measurements": "At this dose the method failed its check. With La, Al and Y, mean shifts from the blank were 0.165 V off, where predicting no shift gives 0.166, though the three came out in the measured order. From the stack with no layer, which wasn't the check's zero, they were 0.05 V off. The measured values were interpolated or scaled from other doses, and the other elements and quantities are unchecked at this one. Measured with Ta alone, in other stacks: about +0.1 V from a cap of unknown dose (Sato et al., VLSI Symposium 2008). No measured shift was compared for W.", "limits": "There is no silicon channel, gate metal or fixed charge, and the layer was put at the interface by hand. The potentials have no explicit long-range electrostatics. PET-MAD's energies favour large dipoles more than r²SCAN's do, so it probably exaggerates differences between layers. The slab's free faces can set its gap. The melt's height is fixed by an assumed volume for each oxide, which the added thickness mostly repeats.", "note": "This is one small glass. Its step scatters from glass to glass by 0.6 to 1.2 V, depending on the layer, so only the mean of many is a prediction. A state's shares are as the DFT code divides it among the atoms, and another division would give other shares.", "zero_of_the_shifts": "The blank only adds HfO₂ to HfO₂, which should shift nothing, yet its vacuum step lies 0.21 ± 0.05 V from that of the stack with no layer, for an unknown cause. So the zero of these shifts is unsure by about that much, and those from the blank were mostly more negative than the measured ones. This layer's mean shift is negative from the blank and positive from the stack with no layer, so the calculation doesn't show which way it moves a threshold.", "threshold_shift_of_all_cells_V": {"mean": -0.165, "standard_error": 0.078, "cells": 126, "mean_from_the_stack_with_no_layer": 0.047}, "r2SCAN": {"vacuum_step_hafnia_less_silica_eV": -0.97, "slab_gap_eV": 2.793, "highest_filled_state_shares": {"O": 0.94, "Si": 0.0, "Hf": 0.05, "Ta": 0.0, "W": 0.0}, "lowest_empty_state_shares": {"O": 0.38, "Si": 0.02, "Hf": 0.03, "Ta": 0.0, "W": 0.58}, "threshold_shift_V": -0.493, "largest_force_left_eV_per_angstrom": 0.067, "dopants": {"Ta": {"effective_coordination_number": 4.64, "oxygen_bond_angstrom": 1.929, "share_of_its_oxygens_on_Si": 0.2, "share_of_its_oxygens_on_Hf": 0.8}, "W": {"effective_coordination_number": 4.55, "oxygen_bond_angstrom": 1.836, "share_of_its_oxygens_on_Si": 0.44, "share_of_its_oxygens_on_Hf": 0.33}}, "Si_O_Si_bridges": 45, "oxygens_on_one_Si": 6, "O_O_bonds": 0}, "structure_from_the_learned_potentials": {"cell_angstrom": [10.5, 10.5, 28.0], "elements": "O Si O Si O O Si Si O Si O Si O O O O Si O O O O Si Si O O O Si O O O O O Si O O O O Si O O O O Si O O Si Si Si O O O Si O O Si O O O O O O Si Si O O O O O Si Si Si Si O O O O O Hf O Hf O Hf O O O O Hf O O O Hf O O O Hf Hf O O O O O Hf O O O Hf O O O O O Hf Hf Hf Hf Hf Hf O O Hf O O O O Hf Hf O Hf O O Hf O Hf O O O O Hf Hf Hf O O O O O Ta O O O O W Ta W O O O O O O", "tags": "110001111000001110101000011001101010100010010100000011001001111111111100121211121111221212211211111221221222122112122122212212122222111122121211111111111111111", "positions_angstrom": [[3.105, 10.373, 12.431], [6.312, 5.108, 14.013], [5.775, 4.204, 5.374], [0.482, 7.724, 6.018], [7.397, 4.171, 7.384], [2.77, 3.72, 9.782], [5.707, 10.192, 10.708], [2.371, 8.919, 12.339], [5.024, 6.155, 13.658], [7.151, 4.893, 5.937], [1.87, 5.605, 8.253], [2.647, 4.184, 8.263], [4.549, 8.046, 6.275], [10.038, 4.964, 7.249], [7.081, 2.448, 9.475], [7.045, 5.214, 10.126], [6.272, 6.566, 9.712], [0.224, 9.252, 5.473], [7.414, 7.742, 9.665], [6.677, 8.81, 7.388], [4.952, 1.104, 11.078], [1.114, 0.074, 5.926], [10.056, 5.0, 5.618], [2.691, 8.866, 8.179], [0.391, 0.531, 7.294], [0.949, 4.578, 11.61], [2.426, 3.974, 11.338], [0.072, 7.45, 7.593], [1.223, 1.496, 5.145], [10.281, 6.03, 9.79], [7.468, 6.002, 14.615], [8.544, 4.627, 5.113], [2.987, 9.462, 9.638], [0.797, 4.043, 5.137], [2.722, 2.476, 11.929], [3.434, 2.932, 5.429], [6.868, 10.303, 9.567], [5.918, 7.465, 6.906], [4.088, 4.281, 7.528], [10.306, 6.548, 5.135], [1.178, 9.153, 13.432], [8.363, 1.619, 7.479], [0.286, 5.98, 8.274], [8.744, 3.376, 11.097], [2.669, 10.062, 5.979], [7.828, 4.661, 11.442], [9.507, 0.617, 8.101], [7.537, 9.067, 8.734], [5.611, 6.534, 8.199], [2.092, 7.518, 5.966], [8.942, 9.605, 8.206], [4.738, 3.371, 6.331], [8.553, 7.132, 17.046], [9.534, 1.225, 9.655], [7.131, 2.637, 7.869], [1.788, 3.089, 7.391], [8.944, 5.683, 11.98], [5.706, 2.26, 7.102], [6.842, 6.506, 5.969], [0.941, 2.697, 15.861], [4.566, 9.256, 9.991], [8.308, 1.967, 10.45], [4.262, 6.428, 12.208], [5.185, 6.795, 10.94], [3.453, 5.091, 11.895], [0.413, 7.192, 12.211], [2.116, 8.64, 10.752], [2.665, 0.546, 9.94], [3.338, 1.087, 11.353], [10.453, 5.877, 11.41], [1.808, 2.898, 5.753], [3.081, 8.616, 6.613], [1.954, 2.712, 18.494], [2.091, 8.958, 22.883], [9.111, 5.246, 19.274], [5.591, 8.956, 22.879], [5.915, 7.754, 18.51], [0.216, 6.405, 18.768], [7.394, 9.964, 17.346], [3.842, 2.559, 22.445], [3.979, 3.185, 17.055], [3.807, 1.671, 18.614], [5.684, 4.065, 15.072], [2.08, 0.178, 19.15], [3.844, 4.028, 21.054], [7.343, 4.027, 21.063], [8.919, 5.486, 15.883], [2.1, 6.515, 22.827], [2.132, 5.703, 19.176], [0.341, 4.031, 21.066], [7.341, 2.554, 22.449], [2.341, 8.172, 15.702], [5.746, 2.6, 18.724], [9.091, 6.514, 22.834], [4.052, 6.616, 18.821], [0.395, 1.468, 18.773], [3.79, 5.92, 16.958], [7.23, 4.882, 17.239], [8.999, 7.853, 19.267], [2.095, 3.707, 22.875], [7.345, 1.302, 20.863], [5.377, 9.296, 17.384], [3.85, 6.556, 20.868], [0.334, 1.305, 20.868], [10.17, 6.455, 14.564], [5.594, 5.146, 21.351], [0.339, 9.277, 21.069], [7.344, 6.555, 20.872], [8.618, 8.76, 13.205], [3.84, 9.276, 21.062], [9.089, 3.706, 22.882], [7.46, 6.423, 18.751], [2.056, 4.147, 16.594], [3.843, 7.808, 22.455], [2.09, 9.514, 17.298], [0.341, 7.81, 22.462], [9.091, 5.146, 21.358], [9.116, 0.096, 19.229], [5.593, 1.262, 22.815], [7.342, 7.807, 22.459], [3.84, 1.302, 20.863], [5.554, 0.118, 19.121], [7.344, 9.274, 21.064], [5.593, 6.512, 22.828], [9.592, 2.01, 15.845], [0.34, 2.558, 22.453], [0.351, 5.245, 17.052], [5.592, 10.39, 21.346], [0.343, 6.557, 20.877], [9.089, 8.958, 22.887], [2.09, 10.394, 21.351], [5.589, 3.704, 22.875], [9.264, 9.031, 17.692], [6.988, 2.015, 16.624], [9.22, 2.239, 17.87], [2.537, 5.271, 14.973], [2.09, 1.266, 22.819], [9.09, 10.394, 21.352], [7.341, 1.164, 18.575], [2.094, 5.147, 21.352], [0.703, 8.201, 17.979], [9.088, 1.264, 22.826], [0.308, 0.2, 17.147], [5.6, 5.374, 19.264], [6.418, 0.188, 14.36], [5.942, 3.506, 16.919], [7.84, 1.143, 11.79], [8.886, 3.64, 15.199], [3.535, 8.469, 18.234], [6.396, 9.538, 12.007], [7.67, 10.456, 13.236], [3.595, 6.877, 15.316], [10.19, 8.115, 13.917], [3.802, 0.282, 17.104], [9.928, 8.869, 15.499], [8.998, 0.762, 14.262], [6.7, 4.425, 12.591], [5.034, 8.073, 15.807], [3.33, 7.654, 12.851]]}, "structure_after_r2SCAN": {"cell_angstrom": [10.5, 10.5, 28.0], "elements": "O Si O Si O O Si Si O Si O Si O O O O Si O O O O Si Si O O O Si O O O O O Si O O O O Si O O O O Si O O Si Si Si O O O Si O O Si O O O O O O Si Si O O O O O Si Si Si Si O O O O O Hf O Hf O Hf O O O O Hf O O O Hf O O O Hf Hf O O O O O Hf O O O Hf O O O O O Hf Hf Hf Hf Hf Hf O O Hf O O O O Hf Hf O Hf O O Hf O Hf O O O O Hf Hf Hf O O O O O Ta O O O O W Ta W O O O O O O", "tags": "110001111000001110101000011001101010100010010100000011001001111111111100121211121111221212211211111221221222122112122122212212122222111122121211111111111111111", "positions_angstrom": [[3.226, 10.295, 12.439], [6.438, 4.913, 13.934], [5.775, 4.204, 5.374], [0.482, 7.724, 6.018], [7.397, 4.171, 7.384], [2.776, 3.664, 9.759], [5.747, 10.173, 10.697], [2.505, 8.836, 12.337], [5.167, 5.986, 13.555], [7.151, 4.893, 5.937], [1.87, 5.605, 8.253], [2.647, 4.184, 8.263], [4.549, 8.046, 6.275], [10.038, 4.964, 7.249], [7.09, 2.431, 9.473], [7.121, 5.198, 10.074], [6.33, 6.54, 9.681], [0.224, 9.252, 5.473], [7.45, 7.731, 9.64], [6.677, 8.81, 7.388], [4.997, 1.081, 11.074], [1.114, 0.074, 5.926], [10.056, 5.0, 5.618], [2.691, 8.866, 8.179], [0.391, 0.531, 7.294], [0.986, 4.504, 11.596], [2.461, 3.906, 11.322], [0.072, 7.45, 7.593], [1.223, 1.496, 5.145], [10.261, 5.955, 9.771], [7.638, 5.771, 14.498], [8.544, 4.627, 5.113], [3.044, 9.425, 9.638], [0.797, 4.043, 5.137], [2.761, 2.418, 11.932], [3.434, 2.932, 5.429], [6.9, 10.314, 9.557], [5.918, 7.465, 6.906], [4.088, 4.281, 7.528], [10.306, 6.548, 5.135], [1.269, 9.061, 13.367], [8.363, 1.619, 7.479], [0.286, 5.98, 8.274], [8.839, 3.349, 10.997], [2.669, 10.062, 5.979], [7.894, 4.599, 11.374], [9.507, 0.617, 8.101], [7.537, 9.067, 8.734], [5.611, 6.534, 8.199], [2.092, 7.518, 5.966], [8.942, 9.605, 8.206], [4.738, 3.371, 6.331], [8.867, 6.865, 16.883], [9.566, 1.198, 9.644], [7.131, 2.637, 7.869], [1.788, 3.089, 7.391], [8.987, 5.616, 11.967], [5.706, 2.26, 7.102], [6.842, 6.506, 5.969], [1.311, 2.473, 15.64], [4.633, 9.24, 9.937], [8.335, 1.932, 10.429], [4.358, 6.323, 12.15], [5.244, 6.754, 10.892], [3.51, 5.024, 11.818], [0.49, 7.125, 12.092], [2.243, 8.553, 10.757], [2.694, 0.492, 9.974], [3.392, 1.034, 11.372], [10.488, 5.787, 11.375], [1.808, 2.898, 5.753], [3.081, 8.616, 6.613], [2.189, 2.449, 18.343], [2.353, 8.662, 22.667], [9.373, 4.976, 19.07], [5.853, 8.66, 22.663], [6.165, 7.473, 18.283], [0.462, 6.154, 18.552], [7.638, 9.721, 17.156], [4.104, 2.263, 22.229], [4.201, 2.951, 16.954], [4.045, 1.404, 18.441], [5.833, 3.892, 15.014], [2.33, -0.087, 18.958], [4.106, 3.732, 20.838], [7.605, 3.731, 20.847], [9.155, 5.219, 15.69], [2.362, 6.219, 22.612], [2.386, 5.423, 18.938], [0.603, 3.735, 20.851], [7.602, 2.258, 22.234], [2.504, 7.966, 15.52], [5.978, 2.329, 18.622], [9.352, 6.218, 22.619], [4.31, 6.364, 18.616], [0.65, 1.21, 18.579], [4.015, 5.667, 16.764], [7.55, 4.641, 17.055], [9.248, 7.597, 19.093], [2.357, 3.411, 22.659], [7.607, 1.006, 20.648], [5.629, 9.05, 17.193], [4.111, 6.26, 20.653], [0.596, 1.009, 20.653], [10.329, 6.321, 14.412], [5.856, 4.849, 21.135], [0.601, 8.981, 20.854], [7.606, 6.259, 20.657], [8.701, 8.613, 13.064], [4.102, 8.98, 20.847], [9.351, 3.41, 22.667], [7.73, 6.167, 18.547], [2.333, 3.953, 16.44], [4.104, 7.511, 22.24], [2.345, 9.276, 17.122], [0.603, 7.514, 22.247], [9.353, 4.85, 21.143], [9.376, -0.147, 19.017], [5.854, 0.966, 22.599], [7.603, 7.511, 22.243], [4.102, 1.005, 20.648], [5.81, -0.161, 18.92], [7.605, 8.978, 20.849], [5.855, 6.216, 22.613], [9.984, 1.769, 15.617], [0.602, 2.262, 22.237], [0.59, 4.989, 16.849], [5.854, 10.094, 21.13], [0.605, 6.261, 20.662], [9.351, 8.662, 22.671], [2.352, 10.098, 21.136], [5.851, 3.408, 22.66], [9.516, 8.789, 17.523], [7.151, 1.836, 16.503], [9.5, 1.963, 17.604], [2.726, 5.078, 14.794], [2.351, 0.97, 22.604], [9.352, 10.098, 21.137], [7.587, 0.913, 18.367], [2.356, 4.851, 21.137], [0.949, 7.973, 17.806], [9.349, 0.967, 22.61], [0.608, -0.025, 16.92], [5.852, 5.063, 18.998], [6.63, 0.044, 14.363], [6.151, 3.329, 16.876], [7.885, 1.114, 11.765], [9.214, 3.38, 14.984], [3.791, 8.212, 18.054], [6.437, 9.486, 11.972], [7.796, 10.33, 13.151], [3.77, 6.679, 15.152], [10.287, 7.986, 13.786], [4.058, 0.032, 16.917], [10.005, 8.71, 15.377], [9.221, 0.572, 14.064], [6.769, 4.251, 12.489], [5.229, 7.843, 15.621], [3.456, 7.55, 12.835]]}, "run_times": ["melt and quench of 2 cells with the learned potential PET-MAD, 64 runs (159 atoms): 2,509 to 5,052 s each on 4 vCPUs (AMD EPYC, Intel Xeon).", "r²SCAN relaxation, 128 runs (159 atoms): 104 to 680 s each on 16 vCPUs (AMD EPYC, Intel Xeon).", "HSE06 single point, 4 runs (159 atoms): 399 to 726 s each on 16 vCPUs (AMD EPYC)."]}